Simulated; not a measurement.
{"formula": "Ti2Ni", "space_group": "I4/mmm", "property": "relaxed structure and formation energy", "method": {"name": "r²SCAN", "program": "dft", "known_error": "On alloys and other crystals with few anions or none in our tests, it missed measured formation enthalpies by 0.05 eV per atom and volumes by 1.5% on average. Its competing phases and elements may have used any of our builds. Put on one zero, their energies agreed within 0.13 meV per atom in nine of ten, but about one magnetic run in fifty ended in another state."}, "notes": ["A learned potential took the relaxation's first steps, and DFT finished it. No distortion of lower symmetry was looked for, except any that an order of spins or orbitals brings, so the crystal may be unstable against one.", "The hull is built from a list of measured and predicted phases of these elements, in the same method. Most of those were relaxed by a learned potential and then loosely by DFT, which in a few left the potential's cell as it was.", "In our tests the cohesive energies of 22 transition metals missed by 0.4 eV per atom on average, and a compound carries its elements' errors in proportion.", "The states at the Fermi level are averaged over about 0.1 eV.", "The formation energy is relative to ω-Ti (lower in r²SCAN than its usual form) and ferromagnetic fcc Ni."], "structure": {"cell": {"a": 2.992, "c": 9.676}, "sites": [["Ti", "4e", 0, 0, 0.3429], ["Ni", "2a", 0, 0, 0]], "relaxed_in": "r²SCAN", "before_relaxation": {"source": "a calculated one from the Open Quantum Materials Database", "space_group": "I4/mmm", "cell": {"a": 3.001, "c": 9.686}, "sites": [["Ti", "4e", 0, 0, 0.3424], ["Ni", "2a", 0, 0, 0]]}}, "values": {"formation_energy_eV_per_atom": -0.281, "energy_above_hull_meV_per_atom": 0, "cohesive_energy_eV_per_atom": 4.95, "band_gap_eV": 0.0, "states_at_fermi_level_per_eV_per_atom": 0.67, "unenhanced_sommerfeld_coefficient_mJ_per_K2_per_mol_of_atoms": 1.57, "density_g_per_cm3": 5.92, "volume_Å3_per_atom": 14.44, "magnetic_order": "none", "dimensions_of_bonding": 3, "is_polar": false, "nearest_neighbours_Å": {"Ti–Ni": 2.61}, "neighbours": {"Ti": "4 Ni at 2.61 Å and 9 Ti (4 at 2.78, 4 at 2.99 and 1 at 3.04 Å)", "Ni": "8 Ti at 2.61 Å and 4 Ni at 2.99 Å"}, "lowest_mixture_of_other_formulas": [{"formula": "Ti11Ni4", "space_group": "P4_2/mnm", "share_of_atoms": 0.714, "formation_energy_eV_per_atom": -0.219, "structure_is_from": "OQMD"}, {"formula": "TiNi", "space_group": "Cmcm", "share_of_atoms": 0.286, "formation_energy_eV_per_atom": -0.4, "structure_is_from": "the Materials Project"}], "energy_above_that_mixture_meV_per_atom": -10}, "measured": ["Measured on Ti2Ni (Fd-3m): formation enthalpy -80.4 kJ/mol (298 K).", "Measured on NiTi2 (Fd-3m): formation enthalpy -83.68 kJ/mol, or -0.2891 eV/atom (298 K).", "Measured on NiTi2 (Fd-3m): formation enthalpy -20 kcal/mol, or -0.289 eV/atom (298 K).", "Measured on Ti2Ni (Fd-3m): volume 15.11 Å³/atom (diffraction).", "Measured on Ti2Ni (Fd-3m): volume 14.94 Å³/atom (diffraction)."], "notes_on_the_results": {"notes": ["Another structure of this formula, a measured one (COD 1527848) in space group Fd-3m, lies 1 meV per atom above the crystal, which counts as a tie, and its volume is about 2% larger.", "The relaxed crystal is itself among the listed phases, one built by analogy with a form of Ti₂Pd.", "No lower state came from starting with parallel or opposed spins."]}, "run_times": {"relaxation_and_ground_state": ["The learned potential PET-OMat, first guess at the structure, which DFT may not use (3 atoms): 12 s on 4 vCPUs (AMD EPYC).", "r²SCAN single point, 8 runs: from 5 s (3 atoms, 800 k-points, light settings) to 35 s (6 atoms, 400 k-points, spin-polarised, light settings) on 4 vCPUs (Intel Xeon), summing to 1.9 min.", "r²SCAN relaxation (3 atoms, 972 k-points, 5 steps): 10 s on 4 vCPUs (Intel Xeon).", "r²SCAN relaxation (3 atoms, 6,561 k-points, 5 steps): 14 s on 16 vCPUs (Intel Xeon).", "r²SCAN single point with band energies (3 atoms, 972 k-points, bands at 544 k-points): 13 s on 4 vCPUs (Intel Xeon).", "Together these used 14 vCPU-minutes."]}}